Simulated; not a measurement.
{"formula": "Sr4IrO6", "space_group": "R-3c", "property": "vacancy", "of": {"defect": "O vacancy", "charge": 0}, "method": {"name": "r²SCAN supercell, relaxed in a fixed cell", "program": "dft", "known_error": "In 25 pure metals the vacancy's energy was 0.3 eV from the measured one on average and up to 1.1 eV off, and O's in twelve oxides 0.8 eV and up to 1.9; no alloy or metallic compound was checked, and of magnetic compounds only two oxides, whose O vacancies were 0.3 and 0.9 eV too high."}, "notes": ["It is in a ferromagnetic supercell of 88 atoms that repeats every 11.9 Å.", "In the compound the chemical potential of O is at most its element's, and wherever it is lower, the vacancy costs less by as much.", "Only the neutral defect was calculated, though in a crystal with a gap a charged one may cost less.", "The values leave out spin–orbit coupling.", "The remaining notes are on the crystal's structure and ground state.", "The ground state's two gaps alone don't show whether spin–orbit coupling has inverted the bands.", "The magnetic orders were compared without spin–orbit coupling, which is strong on Ir, and can change which is lowest.", "r²SCAN can choose the wrong magnetic order, or give one to a crystal that really has none."], "caution": "The crystal's structure or ground state is in some doubt; see the notes after the results.", "values": {"formation_energy_with_its_atom_put_in_its_element_eV": 4.21, "the_same_with_no_atom_moved_eV": 4.84, "element_as": "O₂ molecules", "change_of_net_moment_muB": 0.0}, "structure": {"cell": {"a": 9.759, "c": 11.85}, "sites": [["Sr", "6a", 0, 0, 0.25], ["Sr", "18e", 0.3659, 0, 0.25], ["Ir", "6b", 0, 0, 0], ["O", "36f", 0.0269, 0.1846, 0.4008]], "relaxed_in": "r²SCAN", "starting_structure": "a measured one from the Crystallography Open Database"}, "ground_state": {"method": "r²SCAN", "program": "dft", "energy_above_hull_meV_per_atom": 0, "magnetic_order": "ferromagnetic", "kind_of_order_is_decided_in_this_method": false}, "notes_on_the_results": {"notes": ["A magnetic order or a slight distortion makes its O atoms unlike, and this is the cheapest that was calculated.", "Relaxing moves the nearest atom, Ir, by 0.08 Å inwards.", "The crystal's gap in r²SCAN is 0.15 eV, and the vacancy leaves no level deep in it, and no free electrons or holes. Its filled levels lie in the valence band or near it, so any electrons that it frees have gone there.", "A learned potential (PET-OMat) gave DFT its first guesses, and found no other low minimum by pushing the atoms around this vacancy. Also relaxed: another O, 0.03 eV higher (its largest move is Sr's 0.20 Å); a third O from the undistorted crystal, 0.04 eV higher (its largest move is O's 0.21 Å); a third O from its first guess, 0.12 eV higher (its largest move is O's 0.31 Å).", "The remaining notes are on the crystal's structure and ground state.", "The magnetic order is undecided, since the lowest states are too close to rank with confidence.", "A distortion to a lower symmetry strains the crystal by up to 0.9% and shifts atoms by up to 0.04 Å, which is averaged out in the structure that is given.", "Without a U, the gap in r²SCAN of a compound with moments on an open d shell can be several times too narrow."]}, "run_times": {"this_property": ["The learned potential PET-OMat, relaxations of a supercell with a vacancy (87 atoms, 3 defect positions): 43 s on 16 vCPUs (Intel Xeon).", "r²SCAN relaxation in a fixed cell, 5 runs (8 k-points, spin-polarised): from 26 min (87 atoms, 9 steps) to 46 min (88 atoms, 11 steps) on 16 vCPUs (AMD EPYC), summing to 2.8 h.", "r²SCAN single point, 18 runs (spin-polarised): from 52 s (22 atoms, 144 k-points) to 27 min (87 atoms, 36 k-points) on 16 vCPUs, summing to 2.6 h.", "r²SCAN single point (22 atoms, 32 k-points, spin-polarised): 43 s on 4 vCPUs (AMD EPYC).", "Together these used 86 vCPU-hours.", "Its runs, timed or not, include those on the perfect crystal, but not any shared ones behind its element's energy."]}}